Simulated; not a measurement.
{"material": "amorphous Si₅₀B₃₁Ti₁₉ oxide", "family": "silicate glasses and oxynitrides", "design": {"base": "Si", "second": "B", "second_percent": 31, "third": "Ti", "third_percent": 19, "fourth": null, "fourth_percent": 0, "nitrogen": 0}, "nominal_atomic_percent": {"B": 10.9, "O": 64.85, "Si": 17.57, "Ti": 6.68}, "method": "One cell of this glass, which learned potentials quenched from the melt and DFT then relaxed. One cell's values scatter about the glass's. Springs kept the hot anions from pairing. So fast a quench leaves more disorder than a real glass has, and the composition may really crystallise or unmix. VASP then calculated the cells in r²SCAN+rVV10 at one k-point, without spin. A cell counts as relaxed if no force is over 0.15 eV/Å. A learned potential proposes how the ions follow a strain or a field, and directions in which it slides are pinned. That can leave one cell's modulus a fifth too high. The moduli are Voigt's averages, an upper bound. Neighbours are counted within 1.32 times the cation's usual distance to its three nearest anions, and their means are over the cations. The mean bond length averages each kind of bond's median. The formation energy is from the elements' crystals and molecules, whose runs had their own cutoff and k-meshes, with no correction. The electrons' responses are plain r²SCAN's. The spectrum is of independent electrons on a finer mesh, with the empty bands raised by HSE06's shift. Tauc's line is fitted where α is 30,000 to 200,000 per cm, and no gap is given where it ends well below the cells' lowest transitions. The index is at 633 nm, from ε∞ in a finite field, with that spectrum's dispersion.", "check_against_measurements": {"summary": "Against measurements on dense films and bulk glasses of oxides and oxynitrides, this method's mean error, and its root-mean-square error in a change, were: density 1% low and 5% (45 cases); Young's modulus 18% low and 21% (29 cases); index 1% high and 3% (34 cases); dielectric constant κ 3% low and 37% (76 cases); Tauc gap 13% low and 23% (31 cases, and 1 with no value). Over amorphous materials of all sorts, they were 1% high and 2% for 50 bond lengths, and 1% high and 13% for 53 coordination numbers. No formation energy or thermal conductivity was compared.", "properties": {"density": {"bar": "met", "least_change_taken_as_resolved": "12%"}, "Young's modulus": {"bar": "missed, with an error in a change of 21% (23% among films), against a bar of 11% and 64% for predicting no change", "least_change_taken_as_resolved": "26%"}, "refractive index": {"bar": "missed, with an error in a change of 4.1% among films, against a bar of 3.5% and 19% for predicting no change", "least_change_taken_as_resolved": "7%"}, "dielectric constant κ": {"bar": "missed, with an error in a change of 37% (45% among films), against a bar of 15% and 90% for predicting no change", "least_change_taken_as_resolved": "57%"}, "Tauc gap": {"bar": "missed, with an error in a change of 23%, against a bar of 9% and 39% for predicting no change", "least_change_taken_as_resolved": "26%"}, "mean bond length": {"bar": "missed, with an error in a change of 2.7% among films, against a bar of 2% and 22% for predicting no change", "least_change_taken_as_resolved": "4%"}, "mean coordination number": {"bar": "missed, with an error in a change of 13% (15% among films), against a bar of 10% and 69% for predicting no change", "least_change_taken_as_resolved": "17%"}}}, "atoms_in_the_cell": {"B": 10, "O": 63, "Si": 17, "Ti": 7}, "density_g_per_cm3": 2.353, "youngs_modulus_gpa": 43.754, "mean_coordination": 3.824, "mean_bond_length_angstrom": 1.613, "formation_energy_ev_per_atom": -2.892, "bulk_modulus_gpa": 27.807, "shear_modulus_gpa": 17.675, "failures": [], "structure_from_the_learned_potential": {"cubic_cell_side_angstrom": 11.034, "positions_angstrom": {"B": [[1.438, 7.264, 2.241], [6.572, 4.938, 0.937], [10.689, 8.561, 9.394], [0.194, 4.978, 6.702], [5.382, 5.524, 2.948], [0.687, 3.139, 5.008], [8.809, 5.777, 1.051], [4.179, 0.16, 0.802], [5.677, 9.863, 5.535], [2.298, 4.898, 9.913]], "O": [[2.137, 10.816, 6.698], [10.025, 5.799, 0.463], [1.665, 5.965, 2.534], [10.212, 5.862, 6.678], [1.281, 5.349, 7.464], [7.715, 4.91, 6.905], [5.21, 4.158, 8.641], [4.598, 10.092, 0.121], [4.054, 8.259, 1.876], [4.811, 9.503, 4.551], [7.3, 0.129, 11.03], [8.263, 1.435, 6.371], [9.031, 10.064, 1.771], [9.048, 1.208, 3.206], [2.659, 3.647, 9.675], [0.639, 8.7, 5.577], [4.148, 4.985, 3.228], [0.536, 3.624, 3.74], [8.322, 7.453, 7.187], [6.017, 2.478, 7.051], [1.246, 1.889, 5.203], [1.673, 2.077, 7.839], [6.3, 8.864, 6.234], [3.776, 5.47, 6.784], [3.07, 5.92, 9.25], [10.863, 10.28, 3.655], [0.222, 9.304, 8.4], [0.078, 0.792, 1.571], [6.798, 10.943, 2.874], [4.121, 1.703, 8.795], [8.525, 6.494, 2.162], [5.461, 4.872, 5.296], [1.94, 1.255, 10.338], [5.864, 6.494, 8.148], [7.222, 9.339, 8.698], [7.147, 2.18, 1.585], [6.792, 2.104, 4.345], [4.911, 1.31, 0.672], [0.119, 3.776, 6.092], [2.551, 7.792, 7.499], [7.828, 8.612, 3.564], [5.666, 6.81, 3.366], [5.07, 7.59, 10.542], [10.269, 7.673, 3.652], [3.047, 0.168, 1.564], [0.925, 7.596, 1.017], [0.156, 7.303, 9.611], [9.666, 9.052, 10.145], [3.43, 6.866, 4.788], [2.648, 4.221, 4.876], [8.967, 0.453, 8.736], [2.246, 2.962, 1.761], [5.54, 4.987, 0.053], [8.716, 9.932, 6.613], [10.723, 0.619, 6.803], [8.361, 6.308, 4.796], [6.633, 8.824, 1.236], [7.847, 5.035, 0.441], [1.324, 5.257, 10.744], [6.501, 2.257, 9.846], [1.645, 8.301, 3.155], [5.917, 0.144, 5.866], [6.337, 4.838, 2.264]], "Si": [[9.195, 0.359, 7.123], [0.325, 6.512, 11.006], [7.548, 9.61, 2.317], [7.609, 8.879, 7.182], [7.438, 1.417, 3.011], [6.471, 1.489, 0.256], [2.625, 6.198, 7.628], [8.656, 6.104, 6.371], [6.73, 1.535, 5.882], [2.587, 2.122, 9.152], [1.208, 1.121, 6.623], [3.875, 5.28, 5.027], [8.717, 7.252, 3.554], [5.476, 2.564, 8.629], [10.037, 0.089, 2.537], [5.082, 8.665, 0.703], [0.333, 8.787, 4.004]], "Ti": [[4.301, 7.976, 3.678], [5.903, 4.984, 7.058], [1.446, 9.176, 7.078], [5.055, 6.014, 9.667], [1.759, 1.365, 1.121], [2.116, 4.277, 3.068], [8.299, 10.238, 9.829]]}}, "structure_relaxed_by_dft": {"cubic_cell_side_angstrom": 11.082, "positions_angstrom": {"B": [[1.462, 7.293, 2.243], [6.63, 4.952, 0.885], [10.723, 8.611, 9.444], [0.191, 4.974, 6.728], [5.397, 5.449, 2.916], [0.725, 3.128, 5.044], [8.855, 5.795, 1.128], [4.169, 0.208, 0.848], [5.797, 9.86, 5.567], [2.274, 4.923, 9.918]], "O": [[2.156, 10.825, 6.717], [10.097, 5.896, 0.601], [1.668, 5.986, 2.548], [10.234, 5.831, 6.701], [1.274, 5.376, 7.486], [7.712, 4.968, 6.965], [5.228, 4.19, 8.626], [4.547, 10.164, 0.175], [4.091, 8.266, 1.909], [4.955, 9.494, 4.564], [7.303, 0.158, 11.066], [8.34, 1.422, 6.384], [9.045, 10.122, 1.748], [9.075, 1.2, 3.212], [2.661, 3.682, 9.672], [0.584, 8.733, 5.586], [4.154, 4.951, 3.242], [0.56, 3.596, 3.763], [8.413, 7.483, 7.339], [6.078, 2.414, 7.108], [1.3, 1.884, 5.248], [1.699, 2.042, 7.886], [6.412, 8.862, 6.285], [3.776, 5.527, 6.79], [3.055, 5.958, 9.266], [10.875, 10.314, 3.649], [0.22, 9.324, 8.427], [0.051, 0.799, 1.56], [6.815, 11.005, 2.854], [4.151, 1.738, 8.848], [8.485, 6.439, 2.261], [5.456, 4.834, 5.33], [1.985, 1.29, 10.412], [5.834, 6.576, 8.151], [7.295, 9.412, 8.765], [7.181, 2.194, 1.597], [6.831, 2.087, 4.379], [4.93, 1.337, 0.693], [0.146, 3.77, 6.118], [2.537, 7.823, 7.495], [7.815, 8.658, 3.534], [5.74, 6.725, 3.341], [5.025, 7.692, 10.556], [10.258, 7.715, 3.636], [3.043, 0.248, 1.628], [1.028, 7.611, 0.979], [0.089, 7.331, 9.669], [9.736, 9.152, 10.211], [3.502, 6.892, 4.756], [2.621, 4.268, 4.903], [9.024, 0.468, 8.776], [2.243, 3.015, 1.728], [5.637, 5.106, 11.046], [8.8, 9.962, 6.674], [10.799, 0.61, 6.836], [8.356, 6.445, 4.906], [6.627, 8.888, 1.214], [7.93, 5.048, 0.454], [1.279, 5.267, 10.731], [6.507, 2.322, 9.917], [1.597, 8.324, 3.167], [6.029, 0.092, 5.906], [6.296, 4.743, 2.181]], "Si": [[9.266, 0.357, 7.164], [0.324, 6.546, 11.058], [7.557, 9.671, 2.292], [7.698, 8.913, 7.266], [7.465, 1.425, 3.023], [6.487, 1.52, 0.266], [2.614, 6.23, 7.643], [8.688, 6.155, 6.459], [6.796, 1.51, 5.917], [2.611, 2.141, 9.2], [1.243, 1.095, 6.659], [3.883, 5.289, 5.034], [8.702, 7.296, 3.593], [5.513, 2.59, 8.659], [10.063, 0.088, 2.529], [5.065, 8.735, 0.707], [0.287, 8.815, 4.004]], "Ti": [[4.455, 7.965, 3.689], [5.903, 5.047, 7.08], [1.416, 9.2, 7.083], [5.041, 6.126, 9.681], [1.739, 1.4, 1.139], [2.102, 4.295, 3.07], [8.358, 10.324, 9.898]]}}, "run_times": ["melt and quench on the learned potential PET-MAD-S 1.6 (with VASP's single points, to correct its pressure), 6 runs (97 to 102 atoms): 6,799 to 8,040 s each on 4 vCPUs (AMD EPYC).", "r²SCAN+rVV10 relaxation in VASP, 6 runs (97 to 102 atoms): 301 to 1,239 s each on 16 vCPUs (AMD EPYC, Intel Xeon).", "r²SCAN response to a field in VASP, 4 runs (97 to 102 atoms): 1,457 to 2,312 s each on 16 vCPUs (AMD EPYC).", "r²SCAN response to a field in VASP (again, by damped steps, as the Born charges had missed their sum rule), 4 runs (97 to 102 atoms): 1,161 to 2,677 s each on 16 vCPUs (AMD EPYC, Intel Xeon).", "r²SCAN+rVV10 force constants in VASP, 4 runs (97 to 102 atoms): 690 to 993 s each on 16 vCPUs (AMD EPYC, Intel Xeon).", "r²SCAN+rVV10 elastic constants in VASP, 6 runs (97 to 102 atoms): 778 to 1,354 s each on 16 vCPUs (AMD EPYC, Intel Xeon).", "HSE06 levels in VASP, 4 runs (97 to 102 atoms): 119 to 219 s each on 16 vCPUs (AMD EPYC).", "r²SCAN optical spectrum in VASP, 4 runs (97 to 102 atoms): 355 to 735 s each on 16 vCPUs (AMD EPYC, Intel Xeon)."]}